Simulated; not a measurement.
{"formula": "Zr4CuSnC2", "space_group": "P-6m2", "property": "electric field gradients and quadrupole couplings", "method": {"name": "r²SCAN", "program": "dft", "known_error": "In our tests on 74 crystals, 83 quadrupole couplings of various elements lay typically 10% from the measured ones, and within 25% four times in five, though small ones can be far off."}, "notes": ["The gradients are for atoms at rest. Vzz is the tensor's principal value of largest size. A coupling is the size of eQVzz/h, for the isotope's tabulated quadrupole moment Q (Stone, IAEA, INDC(NDS)-0833, 2021). A site's number counts its element's sites in the structure's order.", "Spin–orbit coupling is left out, which can move the gradients at and beside Sn. In our tests it moved some heavy elements' by next to nothing, and Bi's in Bi₂Se₃ by over half.", "At Zr1, Zr2, Sn and C, a coarser mesh of k-points may change the gradient by up to a quarter, or by 0.04 × 10²¹ V/m² where it is small."], "structure": {"cell": {"a": 3.353, "c": 13.978}, "sites": [["Zr", "2g", 0, 0, 0.3264], ["Zr", "2h", "1/3", "2/3", 0.1441], ["Cu", "1a", 0, 0, 0], ["Sn", "1d", "1/3", "2/3", 0.5], ["C", "2i", "2/3", "1/3", 0.2376]], "relaxed_in": "r²SCAN", "starting_structure": "a calculated one from the Open Quantum Materials Database"}, "values": {"sites": {"Zr1": {"Vzz_1e21_V_per_m2": 3.72, "asymmetry": 0.0, "isotope": "91Zr", "quadrupole_coupling_size_MHz": 15.8, "highest_NQR_line_MHz": 4.75}, "Zr2": {"Vzz_1e21_V_per_m2": 1.2, "asymmetry": 0.0, "isotope": "91Zr", "quadrupole_coupling_size_MHz": 5.1, "highest_NQR_line_MHz": 1.53}, "Cu": {"Vzz_1e21_V_per_m2": -2.14, "asymmetry": 0.0, "Vzz_axis": "along c", "isotope": "63Cu", "quadrupole_coupling_size_MHz": 11.4, "highest_NQR_line_MHz": 5.7}, "Sn": {"Vzz_1e21_V_per_m2": -31.0, "asymmetry": 0.0}, "C": {"Vzz_1e21_V_per_m2": 0.14, "asymmetry": 0.0}}}, "ground_state": {"method": "r²SCAN", "program": "dft", "energy_above_hull_meV_per_atom": 107, "magnetic_order": "none"}, "notes_on_the_results": {"notes": ["By Löwdin's projections, Cu's d orbitals hold 9.68 electrons, and dxy + dx²−y² − (dxz + dyz)/2 − dz² is +0.03, with z along the axis of Vzz. These counts move charge from anions to cations, so they compare only between sites with like neighbours, and to about 0.03 electron. A positive imbalance makes Vzz more positive, but uneven p orbitals, which aren't counted, often outweigh it."]}, "run_times": {"this_property": ["r²SCAN single point with electric field gradients (8 atoms, 3,456 k-points): 29 s on 16 vCPUs (Intel Xeon).", "r²SCAN single point with electric field gradients (8 atoms, 1,805 k-points): 59 s on 4 vCPUs (Intel Xeon).", "r²SCAN single point (8 atoms, 900 k-points): 48 s on 4 vCPUs (Intel Xeon).", "Together these used 15 vCPU-minutes."]}}